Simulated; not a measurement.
{"formula": "Ag2WO4", "space_group": "Pnnm", "property": "the electronic and static permittivities, Born charges and optical vibrations at Γ", "method": {"name": "the dielectric response, starting from the crystal as relaxed in HSEsol", "program": "our DFT code", "run_in": "HSEsol", "as_run": ["Our DFT code calculated the response to a field and the vibrations at Γ by perturbation theory in HSEsol, for the relaxed crystal. The force constants come from a coarser k-mesh than usual, and are corrected by the change that r²SCAN shows between the two."], "by_quantity": ["birefringence: HSEsol, of the electrons alone, at long wavelengths; in size", "refractive index: HSEsol, of the electrons alone, at long wavelengths"], "in_general": "Perturbation theory gives the electronic permittivity and, except in most magnets, the Born charges. Where it can't take the ground state's functional, another stands in. Harmonic vibrations give the ions' part. Against measurements, r²SCAN's electronic permittivity was typically 5% off (HSE06's 2%), at worst 31% high or 66% low, and the top frequency 3%. Across 120 crystals, r²SCAN's static permittivity was typically 4% off below 20, and 21% above. Our DFT code gives the electrons' response and force constants. A repeat uses VASP. Our own scripts take slopes where runs give only forces or Berry phases, impose symmetry and sum rules, find the modes, and apply Gonze and Lee's formulas."}, "notes": ["Our DFT code calculated the response to a field and the vibrations at Γ by perturbation theory in HSEsol, for the relaxed crystal. The force constants come from a coarser k-mesh than usual, and are corrected by the change that r²SCAN shows between the two."], "caution": "Some of these results are doubtful; see the notes after them.", "structure": {"cell": {"a": 5.969, "b": 10.216, "c": 12.423}, "sites": [["Ag", "2a", 0, 0, 0], ["Ag", "2c", 0, 0.5, 0], ["Ag", "4e", 0, 0, 0.2988], ["Ag", "8h", 0.0088, 0.2477, 0.1629], ["W", "4f", 0, 0.5, 0.3595], ["W", "4g", 0.4933, 0.7321, 0], ["O", "4g", 0.2788, 0.3792, 0], ["O", "4g", 0.3401, 0.915, 0], ["O", "8h", 0.1744, 0.1777, 0.39], ["O", "8h", 0.1755, 0.6481, 0.3933], ["O", "8h", 0.1895, 0.4217, 0.2713]], "relaxed_in": "HSEsol", "starting_structure": "a calculated one from the Materials Project"}, "values": {"electronic_permittivity": 4.62, "static_permittivity": null, "refractive_index": 2.15, "birefringence": 0.094, "lowest_optical_vibration_at_Γ_in_cm⁻¹": -33, "highest_vibration_at_Γ_without_the_longitudinal_shift_in_cm⁻¹": 938, "highest_vibration_at_Γ_with_the_longitudinal_shift_in_cm⁻¹": 947}, "notes_on_the_results": {"notes": ["Electronic permittivity ε∞, with the ions held: 4.87 along a, 4.54 along b and 4.46 along c, with a mean of 4.62. Well below the gap and above the vibrations, the mean gives a refractive index of 2.150, and the birefringence is 0.094.", "Born charges in e, as means over directions, with their range over an element's sites: Ag +1.27 to +1.46, W +5.88 to +5.98, O −2.41 to −2.04.", "The static permittivity is too unsure to count as a result. A vibration at Γ is imaginary, at 33i cm⁻¹, so in HSEsol the crystal would distort, unless zero-point motion or heat holds it. The ions' response holds only at a minimum. Moving the atoms along the vibration at 33i cm⁻¹ would lower the space group to P2_1/c. As calculated, the static permittivity would be 13.5 along a, 31.8 along b and 25.0 along c, with a mean of 23.4.", "Optical vibrations at Γ, without the longitudinal shift, run from 33i to 938 cm⁻¹, and number 165. Other imaginary ones lie at 17i cm⁻¹. The lowest one's kinetic energy is 39% Ag, 31% O and 30% W, and the highest one's 97% O. With the field that a long polar wave brings, the highest frequency in any direction is 947 cm⁻¹.", "By site, the lowest vibration's kinetic energy is 29% Ag3, 16% W2, 14% O5, 13% W1 and 12% O3."], "on_the_method": {"caveats": ["The static permittivity is too unsure to count as a result. A vibration at Γ is imaginary, at 33i cm⁻¹, so in HSEsol the crystal would distort, unless zero-point motion or heat holds it.", "Other imaginary ones lie at 17i cm⁻¹."]}}, "run_times": {"this_calculation": ["Our DFT code, HSEsol DFPT Γ-point phonons with their ground state (56 atoms, 6 k-points): 2.9 h on 32 vCPUs (AMD EPYC).", "Our DFT code, r²SCAN DFPT Γ-point phonons with their ground state, 2 runs (56 atoms): 6.4 min (6 k-points) and 7.5 min (24 k-points) on 16 vCPUs.", "Our DFT code, HSEsol single point (56 atoms, 8 k-points): 4.8 min on 16 vCPUs (AMD EPYC).", "Our DFT code, HSEsol DFPT permittivity and Born charges with their ground state (56 atoms, 8 k-points): 45 min on 32 vCPUs (Intel Xeon).", "Together these used 121 vCPU-hours."]}}